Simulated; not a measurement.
{"formula": "CaSn2S5", "space_group": "Pmmn", "property": "spin–orbit splittings at the band edges", "method": {"name": "r²SCAN with spin–orbit coupling", "program": "dft", "known_error": "In our tests on 11 semiconductors with no atom heavier than tellurium, r²SCAN's split-off energies were typically 5% under the measured ones (in Carrier and Wei, arXiv:cond-mat/0403409), while its gaps are usually too narrow, and its spin splittings have had only one test against measurement (Sakano et al., arXiv:1205.3005)."}, "notes": ["The bands, and so the gap, were made self-consistent with spin–orbit coupling, with no atom moved.", "The crystal has an inversion, which with time reversal keeps every level twofold, so no band's spins are split.", "The remaining notes are on the crystal's structure and ground state.", "The gap in r²SCAN+rVV10 is typically 20 to 30% too narrow, by our tests."], "caution": "The crystal's structure or ground state is in some doubt; see the notes after the results.", "values": {"r²SCAN_gap_without_the_coupling_eV": 1.6, "r²SCAN_gap_with_the_coupling_eV": 1.6, "valence_top_at": "Γ", "conduction_bottom_at": "Γ", "valence_spin_splitting_meV": 0, "valence_spin_splitting_coefficient_α_eV_Å": 0, "conduction_spin_splitting_meV": 0, "conduction_spin_splitting_coefficient_α_eV_Å": 0}, "structure": {"origin_choice": 2, "cell": {"a": 3.815, "b": 17.381, "c": 6.462}, "sites": [["Ca", "2a", 0.25, 0.25, 0.0327], ["Sn", "4e", 0.25, 0.6245, 0.4892], ["S", "2b", 0.25, 0.75, 0.303], ["S", "4e", 0.25, 0.066, 0.6835], ["S", "4e", 0.25, 0.6396, 0.8456]], "relaxed_in": "r²SCAN+rVV10", "starting_structure": "a calculated one from the Alexandria database"}, "ground_state": {"method": "r²SCAN+rVV10", "program": "dft", "energy_above_hull_meV_per_atom": 125, "magnetic_order": "none"}, "notes_on_the_results": {"notes": ["Without the coupling, neither edge is a threefold level that lies clear of the other bands, so no split-off energy is given.", "The remaining notes are on the crystal's structure and ground state.", "Another structure of this formula, one from the Materials Project in space group Pbam, lies 48 meV per atom below the crystal."]}, "run_times": {"this_property": ["r²SCAN single point, 2 runs (16 atoms): 8 s (24 k-points) and 27 s (100 k-points) on 4 vCPUs (AMD EPYC).", "r²SCAN single point with band energies (16 atoms, 24 k-points, bands at 57 k-points): 10 s on 16 vCPUs (AMD EPYC).", "r²SCAN single point with band energies (16 atoms, 24 k-points, bands at 4 k-points): 11 s on 4 vCPUs (AMD EPYC).", "r²SCAN+SOC single point with band energies (16 atoms, 24 k-points, with a search for the band edges over many further k-points): 13 s on 16 vCPUs (AMD EPYC).", "Together these used 9.2 vCPU-minutes."]}}